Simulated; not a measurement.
{"formula": "Li3AlN2", "space_group": "Ia-3", "property": "doping limits", "method": {"name": "r²SCAN supercells of the charged native defects, at one k-point, corrected for their size, and set against HSE06's band edges", "program": "VASP 6.6.1, with our DFT code for the band edges and the permittivity, and pydefect 0.10.1 for the correction", "known_error": "Where two crystals' limits differed by 0.75 eV or more, the one with the lower value had reached the higher measured carrier density in 26 of 26 p-type pairs, mostly against three oxides, and 36 of 47 n-type ones, and in wide gaps the limits can be too hopeful by 0.7 eV or more."}, "notes": ["The limits are from vacancies of Li, Al and N; interstitial Li, Al and N; the antisites N on Li, N on Al, Li on N, Al on N, Al on Li and Li on Al. Net charges are in brackets, with any spin. With its electrons paired, each is taken at its usual charges, or, if it has none, at growing charges of both signs, up to one that is too great for it, and beyond 4 only as far as its ions' full charges lead. Unpaired electrons are tried where one of those states has a level for them. A listed state needn't be the defect's stable one anywhere in the gap, and at a high charge may include carriers that the host traps beside it. The supercell has 96 atoms, and its images lie 9.4 Å apart. There, at one mean-value k-point, away from Γ, VASP relaxed 126 defect structures with PBEsol, and then, with r²SCAN, each defect's best at each charge that it held. A relaxation stops, often at its first step in the second functional, once it is predicted to gain under 4 meV more in the first or 8 meV in the second, and that gain is counted. One that runs out of steps may have up to 50 meV left. The size correction (after Kumagai and Oba) uses a static permittivity of 9.0.", "A limit is the Fermi level at which the first of these native defects costs nothing, and says nothing of whether a dopant dissolves or is shallow.", "The remaining notes are on the crystal's structure and ground state.", "The gap in r²SCAN is typically 20 to 30% too narrow, by our tests."], "values": {"host_band_gap_eV": 4.15, "p_type_limit_above_valence_band_eV": 0.74, "n_type_limit_below_conduction_band_eV": 0.64, "growth_for_these_limits": "the best for each doping"}, "structure": {"cell": {"a": 9.425}, "sites": [["Li", "48e", 0.1112, 0.1515, 0.3757], ["Al", "16c", 0.1154, 0.1154, 0.1154], ["N", "8a", 0, 0, 0], ["N", "24d", 0.217, 0, 0.25]], "relaxed_in": "r²SCAN", "starting_structure": "a measured one from the Crystallography Open Database"}, "ground_state": {"method": "r²SCAN", "program": "our DFT code", "energy_above_hull_meV_per_atom": 0, "magnetic_order": "none"}, "notes_on_the_results": {"notes": ["Aligned by the mean electrostatic potential, HSE06's valence-band top lies 0.64 eV below r²SCAN's, and its conduction-band bottom 0.07 eV below r²SCAN's, whose gap is 3.57 eV with the supercell's settings. The chemical potentials are bounded by the crystal's competing phases, calculated in our DFT code with r²SCAN at 0 K, and by N₂ at 1000 K and 1 bar, with free energies from CODATA and the NIST-JANAF tables. Any lower form of its own formula is ignored.", "p-type limit: 0.74 eV, counted from the valence-band top into the gap. With the Fermi level there, interstitial Li (+) and Al on Li (2+) cost nothing. This is in the growth that favours p-type doping most, with chemical potentials, counted from the elements at 0 K, of −0.33 eV for Li, −2.94 eV for Al and −1.03 eV for N, in equilibrium with N₂ gas at 1000 K and 1 bar.", "In that growth, with the Fermi level at the valence-band top, the formation energies, in the order in which the donors would pin it, are −0.74 eV for interstitial Li (+), −1.49 eV for Al on Li (2+), −0.75 eV for the N vacancy (3+), −0.43 eV for the N vacancy (2+, spin 1/2), −0.47 eV for Li on N (3+, spin 1/2), −0.43 eV for Li on N (4+), 0.26 eV for Li on N (2+), 0.97 eV for Al on N (4+), 1.54 eV for Al on N (5+, spin 1/2), 1.24 eV for interstitial Al (3+), 2.72 eV for Al on N (6+), 0.69 eV for the N vacancy (+), 2.45 eV for interstitial N (3+), 3.02 eV for Al on N (3+, spin 1/2), 2.06 eV for interstitial N (2+, spin 1/2), 3.40 eV for N on Al (3+, spin 1/2), 4.02 eV for N on Li (3+, spin 1/2), 3.33 eV for N on Li (2+), 3.84 eV for N on Al (2+), 2.69 eV for interstitial N (+, spin 1), 5.85 eV for Al on N (2+), 3.94 eV for Li on N (+, spin 1/2), 4.40 eV for N on Li (+, spin 1/2), 5.51 eV for N on Al (+, spin 1/2) and 9.21 eV for Al on N (+, spin 1/2). Where a defect costs more at a greater charge, by these energies it never takes that charge with the Fermi level in the gap. For a lower form of Al on N (6+) there is only a rough estimate from PBEsol, by which it would pin the Fermi level later. Interstitial Li (+) has 6 Li at 2.14 Å, 2 Al at 2.27 Å and 6 N at 2.31 Å.", "n-type limit: 0.64 eV, counted from the conduction-band bottom into the gap. With the Fermi level there, the Li vacancy (−) costs nothing. This is in the growth that favours n-type doping most, with chemical potentials, counted from the elements at 0 K, of 0.00 eV for Li, −0.55 eV for Al and −2.71 eV for N, in equilibrium with elemental Li and solid AlN from the Materials Project.", "In that growth, with the Fermi level at the conduction-band bottom, the formation energies, in the order in which the acceptors would pin it, are −0.64 eV for the Li vacancy (−), −0.24 eV for Li on Al (2−), 1.37 eV for the Al vacancy (3−), 6.16 eV for N on Al (4−), 3.21 eV for the Al vacancy (2−, spin 1/2), 7.00 eV for N on Li (4−), 5.32 eV for interstitial N (3−), 5.92 eV for N on Li (3−, spin 1/2), 5.94 eV for the N vacancy (3−), 4.09 eV for N on Li (2−), 6.16 eV for N on Al (3−, spin 1/2), 4.26 eV for the N vacancy (2−, spin 1/2), 2.16 eV for Li on Al (−, spin 1/2), 14.32 eV for N on Al (6−), 10.03 eV for Li on N (4−), 5.47 eV for interstitial N (2−, spin 1/2), 8.24 eV for Li on N (3−, spin 1/2), 3.44 eV for the N vacancy (−, spin 1), 6.99 eV for Li on N (2−, spin 1), 7.17 eV for Al on N (2−), 7.20 eV for N on Al (2−), 4.60 eV for interstitial N (−), 5.05 eV for N on Li (−, spin 1/2), 6.44 eV for Li on N (−, spin 3/2), 7.15 eV for Al on N (−, spin 1/2) and 8.38 eV for N on Al (−, spin 1/2). Where a defect costs more at a greater charge, by these energies it never takes that charge with the Fermi level in the gap. Around the Li vacancy (−), its 4 nearest N (at first 2.05 to 2.15 Å away) move about 0.1 Å outwards, its 4 nearest Li (at first 2.26 Å away) move about 0.3 Å inwards, and its nearest Al (at first 2.48 Å away) moves about 0.05 Å inwards.", "HSE06 often falls short in a gap this wide. DD-RSH-CAM, a hybrid whose exact exchange follows the crystal's screening in r²SCAN, puts the band edges 5.2 eV apart, by our DFT code and without spin–orbit coupling. With its edges in place of HSE06's, the same defects would give a p-type limit of 1.40 eV and an n-type limit of 0.99 eV. In our tests on four oxides and nitrides, published n-type limits lay within about 0.2 eV of DD-RSH-CAM's, and three p-type ones between the two hybrids'.", "N on Li (4+) and N on Al (4+) are left out, since each doesn't hold that charge here, and takes electrons from the valence band or from distant atoms. N on Al (5−), Al on N (4−) and Al on N (3−) are left out, since each doesn't hold that charge here, and gives electrons to the conduction band or to distant atoms. Whether a defect holds a charge was tested only in PBEsol or r²SCAN, so a state that is left out might be held with the Fermi level between r²SCAN's band edge and HSE06's. A hole or an electron in a wide orbital that is made of a band's own states is taken to move with that band's edge from r²SCAN to HSE06. The formation energies above include that change, which is 0.64 eV for N on Li (3+, spin 1/2)."]}, "run_times": {"this_property": ["Our DFT code, r²SCAN single point (48 atoms, 3×3×3 k-mesh): 11 s on 4 vCPUs (Intel Xeon Platinum 8488C).", "Our DFT code, HSE06 single point with band energies (48 atoms, 3×3×3 k-mesh, bands at 2 k-points): 88 s on 16 vCPUs (Intel Xeon).", "Our DFT code, r²SCAN single point with band energies (48 atoms, 4×4×4 k-mesh, bands at 4 k-points): 7 s on 16 vCPUs (Intel Xeon).", "Our DFT code, r²SCAN DFPT Γ-point phonons, permittivity and Born charges with their ground state (48 atoms, 3×3×3 k-mesh, further k-points of its own for the field's response): 2.5 min on 4 vCPUs (Intel Xeon 6975P-C).", "pydefect, finite-size charge corrections, 182 runs: 1 to 3 s each on 4 vCPUs, summing to 6.1 min.", "Our DFT code, r²SCAN DFPT permittivity and Born charges with their ground state (48 atoms, 3×3×3 k-mesh, further k-points of its own for the field's response): 13 s on 16 vCPUs (AMD EPYC).", "Our DFT code, RPA@r²SCAN dielectric matrix at one q-point with its ground state (48 atoms, 1 k-point, 1,747 empty bands, 150 eV screening cutoff): 43 s on 16 vCPUs (Intel Xeon).", "Our DFT code, DD-RSH-CAM single point (48 atoms, 3×3×3 k-mesh): 57 s on 16 vCPUs (Intel Xeon).", "Our DFT code, DD-RSH-CAM's screened stand-in single point with band energies (48 atoms, 3×3×3 k-mesh, bands at 2 k-points): 84 s on 16 vCPUs (Intel Xeon).", "Its runs, timed or not, include those on the perfect crystal, and any on an element, but not those behind its hull of competing phases."]}}